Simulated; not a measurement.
{"formula": "Ho2O2Se", "space_group": "P-3m1", "property": "electronic permittivity and Born charges", "method": {"name": "HSE06 perturbation theory, with the ions held, on the structure from r²SCAN", "program": "our DFT code", "known_error": "In our tests of HSE06 on 19 crystals without moments, the electronic permittivity was typically 2% from the measured one, and at worst 35% too low, but no tested crystal had 4f in the core."}, "notes": ["The indices and the reflectance, at normal incidence, hold well below the gap and above the vibrations, and the polarisability is by Clausius and Mossotti's relation. A single permittivity is a mean over directions, and the single index and the reflectance follow from the mean electronic permittivity. The principal indices are listed lowest first, and the birefringence is their spread.", "Tensors have x along a and y in the plane of a and b, and a Born tensor is that of the atom at its site's listed position, with a row for each direction of the field.", "The structure's stability wasn't tested in HSE06.", "The remaining notes are on the crystal's structure and ground state.", "Ho is calculated as trivalent, with its 4f electrons held in the core, so their moment and levels are left out. Its PAW file is pslibrary's, regenerated with an added f projector that was set by agreement with VASP.", "The gap in r²SCAN is usually too narrow, but the 4f levels that are left out, above all Pr's and Tb's, can really lie inside a wide gap, and make the real one narrower still."], "values": {"electronic_permittivity": 4.93, "refractive_index": 2.22, "principal_refractive_indices": [2.215, 2.223, 2.223], "birefringence": 0.008, "reflectance_below_the_gap": 0.144, "electronic_polarisability_Å3_per_formula_unit": 11.4, "electronic_permittivity_tensor": [[4.94, 0, 0], [0, 4.94, 0], [0, 0, 4.91]], "born_charges_e": [{"site": "Ho", "mean": 3.78, "tensor": [[3.64, 0, 0], [0, 3.64, 0], [0, 0, 4.06]]}, {"site": "O", "mean": -2.72, "tensor": [[-2.61, 0, 0], [0, -2.61, 0], [0, 0, -2.93]]}, {"site": "Se", "mean": -2.12, "tensor": [[-2.05, 0, 0], [0, -2.05, 0], [0, 0, -2.26]]}]}, "structure": {"cell": {"a": 3.8, "c": 6.754}, "sites": [["Ho", "2d", "1/3", "2/3", 0.2915], ["O", "2d", "1/3", "2/3", 0.6253], ["Se", "1a", 0, 0, 0]], "relaxed_in": "r²SCAN", "starting_structure": "a measured one from the Crystallography Open Database"}, "ground_state": {"method": "r²SCAN", "program": "our DFT code", "energy_above_hull_meV_per_atom": 0, "magnetic_order_without_4f_moments": "none"}, "notes_on_the_results": {"notes": ["The remaining notes are on the crystal's structure and ground state.", "An estimate puts this formula's other structure higher. It rests on a stored DFT result in VASP's r²SCAN+rVV10, shifted by a fit to the scale of our DFT code's r²SCAN. Only the shift depends on a structure that a learned potential relaxed."]}, "run_times": {"this_property": ["Our DFT code, HSE06 single point (5 atoms, 75 k-points): 16 s on 16 vCPUs (AMD EPYC).", "Our DFT code, HSE06 DFPT permittivity and Born charges with their ground state (5 atoms, 75 k-points, 144-point k-mesh for the field's response in a reduced basis, 400-point k-mesh for the sum of the electric susceptibility, 32-point k-mesh for the exact exchange in that response): 3.8 min on 16 vCPUs (AMD EPYC).", "Together these used 64 vCPU-minutes."]}}